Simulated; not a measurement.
{"material": "Ag(111) on VC(110) (rock salt structure)", "family": "metal films on conducting carbides and nitrides", "design": {"metal": "Ag(111)", "substrate": "VC(110)"}, "interface": "Ag(111) on VC(110) (rock salt structure)", "metal_structure": "fcc", "model": "A clean film on a clean face, at 0 K. It is strained to a common cell with at least six of its atoms to a layer, and never to a smaller one or a multiple of that, even where the two lattices match, so it usually meets the face at many different sites. The work of adhesion is the work to part them, or twice the metal's surface energy if that is less. The contact angle follows from it by the Young–Dupré equation.", "method": "r²SCAN+rVV10 with PAW at 450 eV, in the DFT code. The learned potential PET-MAD searched for the face's reconstruction and the film's placing, and DFT relaxed the lowest that it found, with the ceramic's lower half held and the film's outer layers rigid. There is no dipole correction. The ceramic's surface energy is that of the lowest reconstruction that PET-MAD found in short searches of the face's smallest cell and of larger ones, by r²SCAN+rVV10, with its own PAW datasets and a smooth cutoff centred on 390 eV. It was relaxed on the slab's top, and the underside's share was taken off, so that the value is for a slab with it on both faces. A longer search might lower it. Each material's crystal, the ceramic's surface energy, the metal's and an insulator's band edges were calculated once beforehand, and aren't among this design's timed runs. The crystals and edges are from the DFT code, and a surface energy whose method isn't given above is from the DFT code.", "check_against_measurements": {"summary": "The work of adhesion was compared with published wetting, mostly read at second hand (Samsonov 1980, Xiao 1996, Nicholas 1998, Frage 2002, and others). Nearly all is of liquid drops, whose works were divided by 0.78, the median ratio of the liquids' measured tensions to the calculated surface energies. Only six pairs on these crystals were scored, too few for a verdict. Changes between Ag, Cu, Co and Ni on TiN were 0.89 J/m² off, against 1.68 for predicting none. The one change of substrate was 2.7 J/m² off, against a single doubtful angle for Co on ZrN, so the least change is supported only for a change of metal. On TiN and TiC, Ag, Cu, Co and Sn came out 0.5 to 1.2 J/m² too high. Pairs that reacted in the laboratory or were disputed were left out, though some are allowed here, such as Co on TiC. The angle was not scored, and the height is unchecked. Those six are all on the rock salt structure. Two that were found later, Cu on Mo₂C and Ag on Ti₂SnC, were missed by 0.1 and 0.2 J/m². The second was calculated to wet fully, so its value is just twice silver's surface energy. The other structures are unchecked, as are films of Sb, Bi and compounds.", "properties": {"work of adhesion": {"bar": "missed, with an error in a change of 1.30 J/m² where at most 0.45 was allowed, on 4 independent changes where 8 were needed", "least_change_taken_as_resolved": "1.5 J/m²"}}}, "caution": "Some of these results are doubtful; see the notes after them.", "work_of_adhesion_J_per_m2": null, "work_to_part_J_per_m2": null, "work_to_part_before_sides_relax_J_per_m2": null, "work_to_part_by_PET_MAD_J_per_m2": null, "given_back_as_sides_relax_J_per_m2": null, "contact_angle_degrees": null, "metal_surface_energy_J_per_m2": 1.24, "ceramic_surface_energy_mean_of_both_faces_J_per_m2": 3.3, "first_layer_above_highest_ceramic_atom_angstrom": 2.08, "first_layer_to_nearest_ceramic_atom": {"Ag–C": {"least_angstrom": 2.18, "mean_angstrom": 2.56, "film_atoms": 10, "film_atoms_near_the_least": 7, "near_means_within_angstrom": 0.35}, "Ag–V": {"least_angstrom": 2.65, "mean_angstrom": 2.82, "film_atoms": 10, "film_atoms_near_the_least": 9, "near_means_within_angstrom": 0.35}}, "in_the_top_angstrom_of_a_cell_of_the_bare_face": "1 C and 1 V, for the reconstruction under the film", "area_angstrom2": 72.7, "film_principal_strains": [0.0154, -0.0051], "angle_as_laid_between_film_shortest_in_plane_bond_and_face_shortest_repeat_degrees": 25.2, "k_mesh": [5, 2, 1], "structure_relaxed_by_PET_MAD": {"cell_angstrom": [[2.926, 4.138, 0.0], [-11.705, 8.277, 0.0], [0.0, 0.0, 27.684]], "elements": ["C", "C", "C", "C", "C", "C", "V", "V", "V", "V", "V", "V", "C", "C", "C", "C", "C", "C", "V", "V", "V", "V", "V", "V", "C", "C", "C", "C", "C", "C", "V", "V", "V", "V", "V", "V", "C", "C", "C", "C", "C", "C", "V", "V", "V", "V", "V", "V", "C", "C", "C", "C", "C", "C", "V", "V", "V", "V", "V", "V", "C", "C", "C", "C", "C", "C", "V", "V", "V", "V", "V", "V", "Ag", "Ag", "Ag", "Ag", "Ag", "Ag", "Ag", "Ag", "Ag", "Ag", "Ag", "Ag", "Ag", "Ag", "Ag", "Ag", "Ag", "Ag", "Ag", "Ag", "Ag", "Ag", "Ag", "Ag", "Ag", "Ag", "Ag", "Ag", "Ag", "Ag", "Ag", "Ag", "Ag", "Ag", "Ag", "Ag", "Ag", "Ag", "Ag", "Ag"], "positions_angstrom": [[-8.777, 10.349, 5.5], [-5.851, 6.21, 5.5], [-8.777, 6.21, 5.5], [-2.925, 6.21, 5.5], [0.002, 2.072, 5.5], [-2.925, 2.072, 5.5], [-8.777, 8.277, 5.727], [-5.851, 4.139, 5.727], [-5.851, 8.277, 5.727], [-2.925, 4.139, 5.727], [-11.704, 8.277, 5.727], [0.001, 4.139, 5.727], [-7.315, 8.278, 6.979], [-4.389, 4.14, 6.979], [-4.389, 8.278, 6.979], [-1.462, 4.14, 6.979], [-10.241, 8.278, 6.979], [1.464, 4.14, 6.979], [-7.314, 10.347, 6.954], [-4.388, 6.209, 6.954], [-7.314, 6.209, 6.954], [-1.462, 6.209, 6.954], [-10.24, 10.347, 6.954], [-1.462, 2.07, 6.954], [-8.779, 10.346, 8.469], [-5.852, 6.207, 8.469], [-8.779, 6.207, 8.469], [-2.926, 6.207, 8.469], [-0.0, 2.069, 8.469], [-2.926, 2.069, 8.469], [-8.779, 8.277, 8.469], [-5.852, 4.138, 8.469], [-5.852, 8.277, 8.469], [-2.926, 4.138, 8.469], [0.0, 0.0, 8.469], [-0.0, 4.138, 8.469], [-7.314, 8.278, 9.928], [-4.389, 4.135, 9.929], [-4.389, 8.275, 9.926], [-1.469, 4.135, 9.925], [-10.236, 8.278, 9.924], [1.463, 4.137, 9.921], [-7.316, 10.347, 9.924], [-4.389, 6.206, 9.919], [-7.317, 6.209, 9.918], [-1.465, 6.206, 9.925], [1.463, 2.072, 9.915], [-1.466, 2.068, 9.916], [-8.769, 10.347, 11.433], [-5.852, 6.205, 11.422], [-8.769, 6.205, 11.422], [-2.937, 6.204, 11.422], [-0.002, 2.067, 11.43], [-2.938, 2.063, 11.432], [-8.785, 8.282, 11.452], [-5.857, 4.14, 11.446], [-5.851, 8.271, 11.446], [-2.922, 4.129, 11.456], [-11.683, 8.28, 11.443], [-0.026, 4.132, 11.443], [-7.313, 8.27, 12.904], [-4.397, 4.132, 12.906], [-4.389, 8.272, 12.957], [-1.45, 4.113, 12.964], [-10.253, 8.292, 12.959], [1.462, 4.134, 12.88], [-7.289, 10.333, 12.687], [-4.398, 6.206, 12.686], [-7.307, 6.208, 12.683], [-1.491, 6.22, 12.689], [-10.235, 10.384, 12.68], [-1.476, 2.031, 12.683], [-7.275, 16.537, 15.075], [-7.591, 13.557, 15.135], [-9.555, 18.206, 15.209], [-9.871, 15.38, 15.138], [-11.972, 19.828, 14.975], [-12.27, 16.955, 14.934], [-14.309, 21.498, 14.963], [-14.611, 18.596, 15.167], [-16.696, 23.145, 15.227], [-16.93, 20.247, 14.954], [-9.263, 13.759, 17.444], [-6.646, 15.004, 17.48], [-11.585, 15.456, 17.47], [-8.945, 16.669, 17.515], [-13.937, 17.041, 17.444], [-11.336, 18.304, 17.403], [-16.307, 18.707, 17.427], [-13.636, 19.973, 17.446], [-18.598, 20.376, 17.485], [-15.98, 21.577, 17.438], [-8.295, 15.115, 19.831], [-8.588, 12.218, 19.831], [-10.636, 16.77, 19.831], [-10.929, 13.874, 19.831], [-12.977, 18.426, 19.831], [-13.27, 15.529, 19.831], [-15.318, 20.081, 19.831], [-15.611, 17.184, 19.831], [-17.659, 21.736, 19.831], [-17.952, 18.839, 19.831], [-7.32, 16.494, 22.184], [-7.612, 13.598, 22.184], [-9.661, 18.15, 22.184], [-9.953, 15.253, 22.184], [-12.002, 19.805, 22.184], [-12.294, 16.908, 22.184], [-14.343, 21.46, 22.184], [-14.635, 18.564, 22.184], [-16.684, 23.116, 22.184], [-16.976, 20.219, 22.184]]}, "structure_relaxed_by_DFT": {"cell_angstrom": [[2.926, 4.138, 0.0], [-11.705, 8.277, 0.0], [0.0, 0.0, 27.684]], "elements": ["C", "C", "C", "C", "C", "C", "V", "V", "V", "V", "V", "V", "C", "C", "C", "C", "C", "C", "V", "V", "V", "V", "V", "V", "C", "C", "C", "C", "C", "C", "V", "V", "V", "V", "V", "V", "C", "C", "C", "C", "C", "C", "V", "V", "V", "V", "V", "V", "C", "C", "C", "C", "C", "C", "V", "V", "V", "V", "V", "V", "C", "C", "C", "C", "C", "C", "V", "V", "V", "V", "V", "V", "Ag", "Ag", "Ag", "Ag", "Ag", "Ag", "Ag", "Ag", "Ag", "Ag", "Ag", "Ag", "Ag", "Ag", "Ag", "Ag", "Ag", "Ag", "Ag", "Ag", "Ag", "Ag", "Ag", "Ag", "Ag", "Ag", "Ag", "Ag", "Ag", "Ag", "Ag", "Ag", "Ag", "Ag", "Ag", "Ag", "Ag", "Ag", "Ag", "Ag"], "positions_angstrom": [[-8.777, 10.349, 5.5], [-5.851, 6.21, 5.5], [-8.777, 6.21, 5.5], [-2.925, 6.21, 5.5], [0.002, 2.072, 5.5], [-2.925, 2.072, 5.5], [-8.777, 8.277, 5.727], [-5.851, 4.139, 5.727], [-5.851, 8.277, 5.727], [-2.925, 4.139, 5.727], [-11.704, 8.277, 5.727], [0.001, 4.139, 5.727], [-7.315, 8.278, 6.979], [-4.389, 4.14, 6.979], [-4.389, 8.278, 6.979], [-1.462, 4.14, 6.979], [-10.241, 8.278, 6.979], [1.464, 4.14, 6.979], [-7.314, 10.347, 6.954], [-4.388, 6.209, 6.954], [-7.314, 6.209, 6.954], [-1.462, 6.209, 6.954], [-10.24, 10.347, 6.954], [-1.462, 2.07, 6.954], [-8.779, 10.346, 8.469], [-5.852, 6.207, 8.469], [-8.779, 6.207, 8.469], [-2.926, 6.207, 8.469], [0.0, 2.069, 8.469], [-2.926, 2.069, 8.469], [-8.779, 8.277, 8.469], [-5.852, 4.138, 8.469], [-5.852, 8.277, 8.469], [-2.926, 4.138, 8.469], [0.0, 0.0, 8.469], [0.0, 4.138, 8.469], [-7.314, 8.277, 9.923], [-4.39, 4.137, 9.924], [-4.389, 8.276, 9.92], [-1.469, 4.136, 9.919], [-10.236, 8.277, 9.919], [1.463, 4.138, 9.92], [-7.313, 10.349, 9.918], [-4.39, 6.207, 9.918], [-7.316, 6.205, 9.918], [-1.466, 6.202, 9.917], [1.464, 2.066, 9.919], [-1.464, 2.07, 9.92], [-8.77, 10.353, 11.404], [-5.851, 6.208, 11.396], [-8.767, 6.212, 11.399], [-2.936, 6.204, 11.398], [-0.001, 2.07, 11.402], [-2.934, 2.064, 11.404], [-8.774, 8.287, 11.412], [-5.847, 4.138, 11.398], [-5.854, 8.279, 11.398], [-2.928, 4.13, 11.413], [-11.693, 8.284, 11.39], [-0.008, 4.134, 11.388], [-7.303, 8.282, 12.913], [-4.402, 4.131, 12.914], [-4.387, 8.277, 12.962], [-1.447, 4.124, 12.976], [-10.251, 8.295, 12.973], [1.464, 4.138, 12.874], [-7.292, 10.352, 12.668], [-4.399, 6.213, 12.672], [-7.301, 6.205, 12.671], [-1.485, 6.202, 12.667], [-10.234, 10.376, 12.663], [-1.473, 2.046, 12.667], [-7.269, 16.533, 15.049], [-7.596, 13.557, 15.13], [-9.513, 18.243, 15.193], [-9.865, 15.386, 15.138], [-11.925, 19.878, 14.919], [-12.206, 16.998, 14.914], [-14.345, 21.477, 14.925], [-14.598, 18.608, 15.13], [-16.718, 23.122, 15.213], [-16.974, 20.222, 14.942], [-9.27, 13.748, 17.407], [-6.653, 15.002, 17.438], [-11.576, 15.477, 17.44], [-8.944, 16.675, 17.467], [-13.925, 17.055, 17.39], [-11.32, 18.325, 17.353], [-16.299, 18.704, 17.369], [-13.62, 19.98, 17.386], [-18.599, 20.366, 17.441], [-15.975, 21.562, 17.394], [-8.298, 15.111, 19.748], [-8.591, 12.214, 19.748], [-10.639, 16.766, 19.748], [-10.932, 13.87, 19.748], [-12.98, 18.422, 19.748], [-13.273, 15.525, 19.748], [-15.321, 20.077, 19.748], [-15.614, 17.18, 19.748], [-17.662, 21.732, 19.748], [-17.955, 18.836, 19.748], [-7.323, 16.491, 22.101], [-7.615, 13.594, 22.101], [-9.664, 18.146, 22.101], [-9.956, 15.249, 22.101], [-12.005, 19.801, 22.101], [-12.297, 16.904, 22.101], [-14.346, 21.456, 22.101], [-14.638, 18.56, 22.101], [-16.687, 23.112, 22.101], [-16.979, 20.215, 22.101]]}, "notes_on_the_results": {"warnings": ["The film wasn't laid on the reconstruction whose surface energy is given, but on a costlier one. On the lower one its height, its structure and any barrier could differ a good deal."], "why_null": "Values of work_of_adhesion_J_per_m2, work_to_part_J_per_m2, work_to_part_before_sides_relax_J_per_m2, work_to_part_by_PET_MAD_J_per_m2, given_back_as_sides_relax_J_per_m2 and contact_angle_degrees that aren't known to be sound are left out."}, "run_times": ["search of a film's placings with PET-MAD (112 atoms): 41 s on 16 vCPUs (AMD EPYC).", "r²SCAN+rVV10 relaxation of a slab, 5 runs (40 to 112 atoms): 52 to 272 s each on 16 vCPUs (AMD EPYC, Intel Xeon)."]}